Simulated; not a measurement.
{"formula": "C13H10ClNO2", "space_group": "P-1", "property": "band gap", "method": {"name": "HSE06, without phonons or spin–orbit coupling, but for the values that name the coupling", "program": "dft", "known_error": ""}, "notes": ["HSE06's band edges were sought on its k-mesh, at points where the ground state's bands lie at or near their edges, and where its own levels pointed to a narrower gap. So a place that symmetry doesn't fix is usually taken from those bands, and is only rough.", "Coordinates of k are in the reciprocal axes of the conventional cell."], "values": {"band_gap_eV": 2.94, "gap_type": "indirect", "valence_top_at": "zone-boundary point k = (0, 0.5, −0.5)", "conduction_bottom_at": "zone-boundary point k = (0.5, −0.5, 0.5)", "least_direct_gap_eV": 3.02, "least_direct_gap_at": "near k = (0, 0.25, 0.07)", "band_gap_with_spin_orbit_eV": 2.94}, "structure": {"cell": {"a": 3.717, "b": 11.068, "c": 13.181, "alpha": 91.54, "beta": 90.27, "gamma": 98.1}, "sites": [["C", "2i", 0.0139, 0.0128, 0.2115], ["C", "2i", 0.0434, 0.4779, 0.7947], ["C", "2i", 0.0595, 0.9198, 0.2787], ["C", "2i", 0.0734, 0.2038, 0.7493], ["C", "2i", 0.1099, 0.4215, 0.7018], ["C", "2i", 0.1172, 0.6039, 0.8046], ["C", "2i", 0.1598, 0.0119, 0.8807], ["C", "2i", 0.2391, 0.4938, 0.6207], ["C", "2i", 0.2529, 0.2266, 0.8436], ["C", "2i", 0.2459, 0.9534, 0.3749], ["C", "2i", 0.2549, 0.6767, 0.7258], ["C", "2i", 0.2943, 0.1328, 0.9073], ["C", "2i", 0.3108, 0.6196, 0.6331], ["H", "2i", 0.0561, 0.7343, 0.3859], ["H", "2i", 0.0709, 0.5745, 0.1423], ["H", "2i", 0.12, 0.1058, 0.2339], ["H", "2i", 0.191, 0.9388, 0.9312], ["H", "2i", 0.2833, 0.4497, 0.5483], ["H", "2i", 0.3151, 0.7748, 0.7358], ["H", "2i", 0.3667, 0.3189, 0.8655], ["H", "2i", 0.4162, 0.6752, 0.5704], ["H", "2i", 0.4358, 0.1546, 0.979], ["H", "2i", 0.4994, 0.0852, 0.4559], ["O", "2i", 0.2867, 0.8784, 0.4417], ["O", "2i", 0.3708, 0.0702, 0.3881], ["N", "2i", 0.0338, 0.2956, 0.6845], ["Cl", "2i", 0.0213, 0.6722, 0.92]], "relaxed_in": "r²SCAN+rVV10", "starting_structure": "a measured one from the Crystallography Open Database"}, "ground_state": {"method": "r²SCAN+rVV10", "program": "dft", "energy_above_hull_meV_per_atom": 232, "band_gap_eV": 2.28, "magnetic_order": "none"}, "notes_on_the_results": {"notes": ["Spin–orbit coupling doesn't change the gap in r²SCAN on this structure, and so is taken not to change HSE06's."]}, "run_times": {"this_property": ["HSE06 single point with band energies (54 atoms, 20 k-points, bands at 6 k-points): 38 s on 32 vCPUs (AMD EPYC).", "r²SCAN single point, 2 runs (54 atoms): 6 s (20 k-points) and 21 s (80 k-points) on 16 vCPUs (AMD EPYC).", "r²SCAN single point with band energies, 3 runs (54 atoms, 20 k-points): from 9 s (bands at 15 k-points) to 21 s (bands at 75 k-points) on 16 vCPUs (AMD EPYC), summing to 50 s.", "r²SCAN+SOC single point with band energies (54 atoms, 20 k-points, with a search for the band edges over many further k-points): 23 s on 16 vCPUs (AMD EPYC).", "Together these used 47 vCPU-minutes.", "Of these, the runs added for a study of the band edges with spin–orbit coupling (methods run: r²SCAN, r²SCAN+SOC) used 27 vCPU-minutes.", "A calculation may also rest on runs that weren't added for it."]}}